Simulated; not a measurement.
{"formula": "Ac2PtO4", "space_group": "Cmce", "property": "effective masses", "method": {"name": "r²SCAN without spin–orbit coupling or phonons, as the bare bands' conductivity masses, averaged over each edge's carriers at 300 K", "program": "The DFT code and BoltzTraP2 26.3.1"}, "notes": ["A carrier's mass is the harmonic mean over directions.", "The distance to the next band is the least at one k-point, among the states within 0.1 eV of the edge.", "Spin–orbit coupling on its heavy atoms can change the masses markedly.", "Values are capped at 50 mₑ. A heavier mass is only rough, and the interpolation's noise can make it far too light.", "Coordinates of k are in the reciprocal axes of the conventional cell."], "caution": "Some of these results are doubtful; see the notes after them.", "structure": {"cell": {"a": 13.671, "b": 5.817, "c": 5.816}, "sites": [["Pt", "4a", 0, 0, 0], ["Ac", "8d", 0.3478, 0, 0], ["O", "8e", 0.25, 0.2451, 0.25], ["O", "8f", 0, 0.205, 0.705]], "relaxed_in": "r²SCAN", "starting_structure": "a calculated one from the Alexandria database"}, "values": {"electron_mass_mₑ": 2.2, "electron_masses_by_direction_mₑ": {"along b": 1.5, "along c": 1.5, "along a": "over 50"}, "electron_density_of_states_mass_mₑ": 4.9, "effective_density_of_conduction_states_at_300_K_per_cm3": 2.7e+20, "conduction_bottom_at": "near k = (0.5, 0, 0)", "distance_to_the_next_conduction_band_eV": 1.96, "hole_mass_mₑ": 1.7, "hole_masses_by_direction_mₑ": {"along c": 1.1, "along b": 1.1, "along a": 48}, "hole_density_of_states_mass_mₑ": 8.0, "effective_density_of_valence_states_at_300_K_per_cm3": 5.7e+20, "valence_top_at": "Γ", "distance_to_the_next_valence_band_eV": 0.0}, "ground_state": {"method": "r²SCAN", "program": "dft", "energy_above_hull_meV_per_atom": 32, "magnetic_order": "none"}, "notes_on_the_results": {"notes": ["Electrons, whose edge lies at a point near k = (0.5, 0, 0): 1.49 mₑ along b, 1.49 along c and 130 along a, with a harmonic mean of 2.22. Their density-of-states mass, with all bands and valleys, is 4.87 mₑ. At the edge's own wavevector, the next band lies 2.08 eV higher. Among the states within 0.1 eV of the edge, that vertical distance falls to about 1.96 eV.", "The gap of these bands, 0.64 eV, is well under HSE06's with spin–orbit coupling, 1.48, so their edges may be other states than the real ones, or have other shapes.", "The remaining notes are on the crystal's structure and ground state.", "In our tests on compounds of Rh, Ir, Pd, Pt or Au with oxygen or a halogen, so narrow a gap in r²SCAN was typically 45 to 65% narrower than HSE06's, which may itself be too wide."], "on_the_method": {"known_error": "These bands' gap is far from HSE06's, which our tests don't cover, and a light band's mass can then be off by a factor of two or more."}}, "run_times": {"this_property": ["r²SCAN single point with band energies, 6 runs (14 atoms, 120 k-points): from 11 s (bands at 50 k-points) to 39 s (bands at 201 k-points) on 16 vCPUs (Intel Xeon), summing to 3.1 min.", "r²SCAN single point with band energies (14 atoms, 120 k-points, bands at 1 k-point): 23 s on 4 vCPUs (Intel Xeon).", "BoltzTraP2, band interpolation and Boltzmann transport (14 atoms, 4 bands, 755 irreducible k-points): 25 s on 4 vCPUs (AMD EPYC).", "Together these used 52 vCPU-minutes."]}}